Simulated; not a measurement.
{"formula": "AgInS2", "space_group": "I-42d", "property": "relaxed structure and ground state", "method": {"name": "r²SCAN0", "program": "dft", "in_general": "The crystal is relaxed with density functional theory in a plane-wave PAW code, using r²SCAN0, a hybrid of r²SCAN with a quarter of exact exchange, with spin. DFT starts from a learned potential's guess (PET-MAD or PET-OMat) where that lies near the starting structure, and from the starting structure too where the guess goes far. A few collinear magnetic orders are tried wherever a moment survives, and the relaxation keeps the starting symmetry unless such an order lowers it. All this is at 0 K, for perfectly ordered crystals, without zero-point energy, spin–orbit coupling, a Hubbard U or long-range dispersion forces. Here r²SCAN relaxes each crystal first and searches its magnetic orders. r²SCAN0 then relaxes it again on a coarser k-mesh, and its energy is corrected to the usual mesh by the change that r²SCAN shows between the two. In HSE06, where we tested it, that leaves an error of about 2 meV per atom in an insulator, and up to 20 in a metal. Where both functionals give a crystal no moments and a gap of over 0.15 eV, and r²SCAN shows that the coarser mesh displaces its structure, that is corrected in the same way."}, "structure": {"cell": {"a": 5.899, "c": 11.267}, "sites": [["Ag", "4a", 0, 0, 0], ["In", "4b", 0, 0, 0.5], ["S", "8d", 0.2664, 0.25, 0.125]], "relaxed_in": "r²SCAN0", "starting_structure": "a measured one from the Crystallography Open Database", "before_relaxation": {"space_group": "I-42d", "cell": {"a": 5.876, "c": 11.198}, "sites": [["Ag", "4a", 0, 0, 0], ["In", "4b", 0, 0, 0.5], ["S", "8d", 0.2639, 0.25, 0.125]]}}, "values": {"volume_Å3_per_atom": 24.5, "density_g_per_cm3": 4.86, "formation_energy_eV_per_atom": -0.67, "band_gap_eV": 2.48, "least_direct_gap_eV": 2.48, "magnetic_order": "none"}, "measured": ["Measured at an unlisted temperature: a = 5.876 Å and c = 11.198 Å (Vaipolin et al., Crystal Research and Technology, 1988; COD 1509402). The relaxed volume is 1.4% larger. In the measured cell, the relaxed fractional coordinates put every atom within 0.02 Å of its measured place."], "notes_on_the_results": {"notes": ["Relaxed AgInS₂: space group I-42d, 8 atoms in the primitive cell, 24.50 Å³ per atom, 4.86 g/cm³", "Neighbours: Ag has 4 S at 2.57 Å [AgS₄ tetrahedron, angles 107 to 114°]. In has 4 S at 2.46 Å [InS₄ tetrahedron]. S has 2 In at 2.46 Å and 2 Ag at 2.57 Å.", "Formation energy: −0.670 eV per atom, from fcc Ag (space group Fm-3m), tetragonal In (space group I4/mmm) and orthorhombic S₈ (space group Fddd).", "Magnetism: no moments. No lower state with moments came from a search in r²SCAN, or from a start with high spins in r²SCAN0.", "r²SCAN had relaxed the crystal to 24.62 Å³ per atom.", "Band gap (r²SCAN0): 2.48 eV, direct, at Γ. On this structure r²SCAN's gap is 0.92 eV, and direct."]}, "run_times": {"this_calculation": ["r²SCAN single point, 5 runs (8 atoms): from 5 s (200 k-points) to 23 s (256 k-points) on 4 vCPUs, summing to 62 s.", "r²SCAN relaxation (8 atoms, 5×5×5 k-mesh, 5 steps): 7 s on 4 vCPUs (AMD EPYC).", "r²SCAN0 single point, 3 runs (8 atoms, 75 k-points): from 22 s to 1.9 min (spin-polarised) on 16 vCPUs, summing to 3.0 min.", "r²SCAN0 single point, 2 runs (8 atoms, 75 k-points): 44 s and 2.5 min (spin-polarised) on 16 vCPUs (Intel Xeon).", "PBEsol+U single point (8 atoms, 16 k-points, spin-polarised): 11 s on 4 vCPUs (Intel Xeon).", "r²SCAN0 relaxation (8 atoms, 75 k-points, 4 steps): 2.2 min on 16 vCPUs (Intel Xeon).", "r²SCAN single point with band energies, 2 runs (8 atoms, 147 k-points): 13 s (bands at 3 k-points) and 32 s (bands at 70 k-points) on 4 vCPUs (Intel Xeon).", "Together these used 2.4 vCPU-hours."]}}